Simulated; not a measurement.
{"formula": "C5H11CoNO7S", "space_group": "P2_1", "property": "electric field gradients and quadrupole couplings", "method": {"name": "r²SCAN+rVV10", "program": "dft", "known_error": "In our tests on 74 crystals, none a known magnet or with a U, 83 quadrupole couplings lay typically 10% from the measured ones, but small ones can be far off, and in four salts with nearly degenerate d orbitals Fe's Mössbauer splittings were mostly 1.6 to 3 times too large."}, "notes": ["The gradients are for atoms at rest. Vzz is the tensor's principal value of largest size. A coupling is the size of eQVzz/h, for the isotope's tabulated quadrupole moment Q (Stone, IAEA, INDC(NDS)-0833, 2021). A site's number counts its element's sites in the structure's order.", "The gradients are those of the magnetic state, whose order, uneven filling of the orbitals or slight distortion can give a site a gradient or an asymmetry that the structure's symmetry forbids. Where it makes a site's atoms differ, the largest is given. An NQR line leaves out the hyperfine field of that order, which would split it.", "Our tests had no ²H, and no ¹⁴N in a molecule. Where water or a CH₃, NH₃ or NH₄ group turns, a measured coupling is an average, and can be far smaller.", "The remaining notes are on the crystal's structure and ground state.", "Without a U, the gap in r²SCAN+rVV10 of a compound with moments on an open d shell can be several times too narrow.", "r²SCAN+rVV10 can choose the wrong magnetic order, or give one to a crystal that really has none."], "caution": "Some of these results are doubtful; see the notes after them.", "values": {"sites": {"N": {"Vzz_1e21_V_per_m2": -8.46, "asymmetry": 0.49, "isotope": "14N", "quadrupole_coupling_size_MHz": 4.18, "highest_NQR_line_MHz": 3.64}, "H1": {"Vzz_1e21_V_per_m2": 3.56, "asymmetry": 0.11, "isotope": "2H", "quadrupole_coupling_size_MHz": 0.246, "highest_NQR_line_MHz": 0.191}, "H2": {"Vzz_1e21_V_per_m2": 2.64, "asymmetry": 0.04, "isotope": "2H", "quadrupole_coupling_size_MHz": 0.182, "highest_NQR_line_MHz": 0.139}, "H3": {"Vzz_1e21_V_per_m2": 2.77, "asymmetry": 0.03, "isotope": "2H", "quadrupole_coupling_size_MHz": 0.191, "highest_NQR_line_MHz": 0.145}, "H4": {"Vzz_1e21_V_per_m2": 3.87, "asymmetry": 0.11, "isotope": "2H", "quadrupole_coupling_size_MHz": 0.267, "highest_NQR_line_MHz": 0.208}, "H5": {"Vzz_1e21_V_per_m2": 3.02, "asymmetry": 0.15, "isotope": "2H", "quadrupole_coupling_size_MHz": 0.209, "highest_NQR_line_MHz": 0.164}, "H6": {"Vzz_1e21_V_per_m2": 3.25, "asymmetry": 0.12, "isotope": "2H", "quadrupole_coupling_size_MHz": 0.224, "highest_NQR_line_MHz": 0.175}, "H7": {"Vzz_1e21_V_per_m2": 2.67, "asymmetry": 0.03, "isotope": "2H", "quadrupole_coupling_size_MHz": 0.185, "highest_NQR_line_MHz": 0.14}, "H8": {"Vzz_1e21_V_per_m2": 3.05, "asymmetry": 0.15, "isotope": "2H", "quadrupole_coupling_size_MHz": 0.211, "highest_NQR_line_MHz": 0.166}, "H9": {"Vzz_1e21_V_per_m2": 2.52, "asymmetry": 0.05, "isotope": "2H", "quadrupole_coupling_size_MHz": 0.174, "highest_NQR_line_MHz": 0.133}, "H10": {"Vzz_1e21_V_per_m2": 3.09, "asymmetry": 0.13, "isotope": "2H", "quadrupole_coupling_size_MHz": 0.214, "highest_NQR_line_MHz": 0.167}, "H11": {"Vzz_1e21_V_per_m2": 2.94, "asymmetry": 0.15, "isotope": "2H", "quadrupole_coupling_size_MHz": 0.203, "highest_NQR_line_MHz": 0.16}, "Co": {"Vzz_1e21_V_per_m2": -11.8, "asymmetry": 0.54, "Vzz_axis": "at 85° to its shortest bond (to O)", "isotope": "59Co", "quadrupole_coupling_size_MHz": 119, "highest_NQR_line_MHz": 24.8}, "C1": {"Vzz_1e21_V_per_m2": 2.64, "asymmetry": 0.95}, "C2": {"Vzz_1e21_V_per_m2": 3.82, "asymmetry": 0.4}, "C3": {"Vzz_1e21_V_per_m2": 2.7, "asymmetry": 0.52}, "C4": {"Vzz_1e21_V_per_m2": 2.47, "asymmetry": 0.61}, "C5": {"Vzz_1e21_V_per_m2": 3.73, "asymmetry": 0.29}, "O1": {"Vzz_1e21_V_per_m2": -12.7, "asymmetry": 0.45, "isotope": "17O", "quadrupole_coupling_size_MHz": 7.83, "highest_NQR_line_MHz": 2.27}, "O2": {"Vzz_1e21_V_per_m2": 10.7, "asymmetry": 0.97, "isotope": "17O", "quadrupole_coupling_size_MHz": 6.65, "highest_NQR_line_MHz": 1.77}, "O3": {"Vzz_1e21_V_per_m2": -12.8, "asymmetry": 0.76, "isotope": "17O", "quadrupole_coupling_size_MHz": 7.92, "highest_NQR_line_MHz": 2.18}, "O4": {"Vzz_1e21_V_per_m2": -10.7, "asymmetry": 0.81, "isotope": "17O", "quadrupole_coupling_size_MHz": 6.59, "highest_NQR_line_MHz": 1.8}, "O5": {"Vzz_1e21_V_per_m2": -13.1, "asymmetry": 0.64, "isotope": "17O", "quadrupole_coupling_size_MHz": 8.09, "highest_NQR_line_MHz": 2.27}, "O6": {"Vzz_1e21_V_per_m2": -12.6, "asymmetry": 0.82, "isotope": "17O", "quadrupole_coupling_size_MHz": 7.81, "highest_NQR_line_MHz": 2.13}, "O7": {"Vzz_1e21_V_per_m2": -12.7, "asymmetry": 0.53, "isotope": "17O", "quadrupole_coupling_size_MHz": 7.85, "highest_NQR_line_MHz": 2.24}, "S": {"Vzz_1e21_V_per_m2": -25.4, "asymmetry": 0.66, "isotope": "33S", "quadrupole_coupling_size_MHz": 42.6, "highest_NQR_line_MHz": 22.8}}}, "structure": {"cell": {"a": 5.178, "b": 9.645, "c": 9.56, "beta": 103.63}, "sites": [["N", "2a", 0.1662, -0.0008, 0.229], ["H", "2a", 0.0626, 0.7061, 0.1552], ["H", "2a", 0.0244, 0.9828, 0.0056], ["H", "2a", 0.2186, 0.3472, 0.2452], ["H", "2a", 0.2618, 0.1122, 0.7122], ["H", "2a", 0.3245, 0.9509, 0.2028], ["H", "2a", 0.2688, 0.6459, 0.284], ["H", "2a", 0.3852, 0.2442, 0.1383], ["H", "2a", 0.3854, 0.9349, 0.6026], ["H", "2a", 0.4704, 0.1157, 0.3604], ["H", "2a", 0.4576, 0.34, 0.4874], ["H", "2a", 0.5362, 0.5329, 0.1696], ["Co", "2a", 0.019, 0.8684, 0.3714], ["C", "2a", 0.0419, 0.5232, 0.9019], ["C", "2a", 0.1097, 0.1571, 0.4239], ["C", "2a", 0.2273, 0.2458, 0.1963], ["C", "2a", 0.2601, 0.1284, 0.3065], ["C", "2a", 0.3107, 0.4598, 0.8983], ["O", "2a", 0.0473, 0.5685, 0.5487], ["O", "2a", 0.1652, 0.2718, 0.4897], ["O", "2a", 0.0883, 0.6856, 0.258], ["O", "2a", 0.3246, 0.3864, 0.7903], ["O", "2a", 0.3643, 0.8677, 0.5228], ["O", "2a", 0.4285, 0.0615, 0.7279], ["O", "2a", 0.5036, 0.4865, 1.0003], ["S", "2a", 0.0944, 0.7118, 0.9231]], "relaxed_in": "r²SCAN+rVV10", "starting_structure": "a measured one from the Crystallography Open Database"}, "ground_state": {"method": "r²SCAN+rVV10", "program": "dft", "energy_above_hull_meV_per_atom": 138, "magnetic_order": "ferromagnetic", "kind_of_order_is_decided_in_this_method": false}, "notes_on_the_results": {"notes": ["By Löwdin's projections, Co's d orbitals hold 7.27 electrons, and dxy + dx²−y² − (dxz + dyz)/2 − dz² is −0.52, with z along the axis of Vzz. These counts move charge from anions to cations, so they compare only between sites with like neighbours, and to about 0.03 electron. A positive imbalance makes Vzz more positive, but uneven p orbitals, which aren't counted, often outweigh it.", "Where the asymmetry is near 1, Vzz's sign and axis say little.", "The remaining notes are on the crystal's structure and ground state.", "The crystal's relaxation moved far from the starting structure.", "Its volume ends 6% smaller than in the measured structure from which it began. The calculation leaves out thermal and zero-point expansion.", "The magnetic order is undecided, since the lowest states are too close to rank with confidence."]}, "run_times": {"this_property": ["r²SCAN+rVV10 single point with electric field gradients (52 atoms, 96 k-points, spin-polarised): 2.5 min on 16 vCPUs (AMD EPYC).", "r²SCAN+rVV10 single point (52 atoms, 96 k-points, spin-polarised): 3.2 min on 16 vCPUs (AMD EPYC).", "Together these used 93 vCPU-minutes."]}}